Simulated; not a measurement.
{"formula": "Ca2AuN", "space_group": "R3m", "property": "band gap under pressure", "method": {"name": "r²SCAN, from cells of slightly less and more volume with the shape and atoms relaxed, at 0 K", "program": "dft", "known_error": "In our tests of r²SCAN on nine mostly stiff crystals without moments, the gap's dE/d ln V was on average 1.0 eV from the measured one and its dE/dP 7 meV per GPa, though a soft crystal's error per GPa can be many times that."}, "notes": ["The slopes leave out spin–orbit coupling, which can change them.", "The remaining notes are on the crystal's structure and ground state.", "With spin–orbit coupling a gap in r²SCAN is usually too narrow, so it needn't be nearer the real one than the gap without."], "structure": {"cell": {"a": 3.621, "c": 21.255}, "sites": [["Ca", "3a", 0, 0, 0], ["Ca", "3a", 0, 0, 0.2167], ["Au", "3a", 0, 0, 0.4414], ["N", "3a", 0, 0, 0.6074]], "relaxed_in": "r²SCAN", "starting_structure": "a calculated one from the Alexandria database"}, "values": {"gap_slope_with_pressure_meV_per_GPa": -28.1, "gap_slope_with_log_volume_eV": 1.72, "least_direct_gap_slope_with_log_volume_eV": 2.2, "hydrostatic_bulk_modulus_GPa": 60.9}, "ground_state": {"method": "r²SCAN", "program": "dft", "energy_above_hull_meV_per_atom": 24, "band_gap_eV": 0.91, "band_gap_with_spin_orbit_eV": 0.79, "magnetic_order": "none"}, "notes_on_the_results": {"notes": ["With 2% less and more volume (steps of 0.02 in ln V), and the shape and atoms relaxed, the pressure changes by +1.27 and −1.17 GPa, which is a bulk modulus of 60.9 GPa. Each 1% of volume changes a by 0.34% and c by 0.33%.", "The r²SCAN gap changes by −34 meV when squeezed and by +35 meV when stretched, so dE/d ln V is 1.72 eV and dE/dP is −28.1 meV per GPa.", "The least direct gap changes by −42 meV when squeezed and by +45 meV when stretched, so its dE/d ln V is 2.20 eV and its dE/dP is −36.0 meV per GPa.", "The remaining notes are on the crystal's structure and ground state.", "The crystal lies 24 meV per atom above another structure of this formula, a measured one (COD 1510065) in space group Cmcm.", "At its size, the gap in r²SCAN is typically 20 to 40% too narrow, by our tests, and can be under half the real one."]}, "run_times": {"this_property": ["r²SCAN relaxation in a fixed cell, 5 runs (4 atoms, 500 k-points): from 11 s (1 step) to 18 s (3 steps) on 4 vCPUs (Intel Xeon), summing to 73 s.", "r²SCAN single point with band energies, 3 runs (4 atoms, 338 k-points, bands at 37 k-points): 9 to 10 s each on 4 vCPUs (Intel Xeon), summing to 29 s.", "Together these used 6.8 vCPU-minutes."]}}